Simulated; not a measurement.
{"title": "On fluorinated β-Ga₂O₃(010), with 11.6 F per nm², one Ga atom takes 1 py", "sort": "ligand addition", "process": "A model of a step in thermal atomic layer etching. Materials and reagents are varied systematically, so this pair needn't be a known or workable etch.", "surface": "fluorinated β-Ga₂O₃(010), with 11.6 F per nm². The reacting atom is one of the top Ga atoms, chosen for its bonds to F. It starts with 3 F and 2 O as neighbours, of which no F is terminal.", "notation": "Each energy is that of its equation's right side less the left, so it's negative where energy is released. What isn't in square brackets is a gas. py is pyridine.", "series": [{"series": "On fluorides and fluorinated surfaces, a metal atom takes 1 py", "what_changes": "the surface", "here": "fluorinated β-Ga₂O₃(010), with 11.6 F per nm²"}, {"series": "On fluorinated β-Ga₂O₃(010), with 11.6 F per nm², one Ga atom takes 1 of a neutral base", "what_changes": "the ligand", "here": "py"}, {"series": "On fluorinated β-Ga₂O₃(010), with 11.6 F per nm², one Ga atom takes one py after another", "what_changes": "their number", "here": 1}], "method": {"slab": "The slab was cut from the bulk crystal, with 6 planes, of which the lowest 2 are held. Some of the top layer's O were each exchanged for two F, at places that were sought with the learned potential PET-MAD and ranked in r²SCAN+rVV10. Its back has the same ending, which is held too. For this record DFT relaxed all but the 48 held atoms of the slab's 136 (Ga₄₈O₅₆F₃₂), in a periodic cell of 11.59 by 12.21 Å at 104° (1.37 nm²) that is 30 Å high.", "dft": "Plane-wave PAW DFT in our DFT code, with a cutoff of 570 eV (around which the plane waves fade out), the Γ point alone, Gaussian smearing of 0.02 eV and a dipole correction. Each gas is one molecule in a box, at the same cutoff. Structures were converged on r²SCAN+rVV10's own forces, to 0.03 eV/Å unless a doubt says otherwise, by our optimiser, in which a learned potential only chooses the next point. Each energy is then a single point with a search for lower electronic states, magnetic ones included. The values in HSE06-D3(BJ), rev-vdW-DF2, RPBE and ωB97M-V are such single points on r²SCAN+rVV10's structures, and not those methods' own minima or saddles. RPBE has no dispersion term, so can put a state that dispersion binds, as it does a large adsorbed molecule, far too high.", "search": "Each changed surface was searched with the potential PET-MAD-S 1.6, learned from r²SCAN without spin, with D3(BJ) added, in 144 to 624 relaxations from random starts, short hot dynamics, ligands placed anew and hops of anions. Only forms in which every ligand is whole and bonded to the reacting atom, and no other metal atom has moved by over 1.6 Å, were counted. Those counts include a deeper search, from new starts and with more moves of anions, for the surface without its Ga atom and 3 F. The vacancy was also searched without the limit on moves. Molecules' shapes and spins were searched with the learned potential OrbMol-v2. DFT relaxed the lowest one or few of each, and its own lowest is given. A lower form may exist."}, "known_errors": ["This sort of step hasn't been checked against measurements on surfaces.", "A search with twice the effort and another seed led DFT to a form of one of the changed surfaces over 0.1 eV lower in 11 of 46 repeated cases (by up to 1.33 eV). Those repeats were made without any deeper search. On halides, slabs with 1.5 to 2.1 times the atoms changed 12 cases' energies by 0.076 eV on average (2.1% of their mean size), and by at most 0.22. VASP, on the same structures and where it found the same total moments, changed 26 cases' energies by 0.035 eV on average (1.3% of their mean size), and by at most 0.18. A finer k-mesh changed 24 cases' energies by 0.007 eV on average (0.2% of their mean size), and by at most 0.08.", "With two or more ligands on the atom, one search alone can miss a far lower form. ", "Molecules and crystals passed our check of the changes between like cases, against measured or tabulated enthalpies, which include the vibrations that these energies lack. r²SCAN+rVV10's mean errors, with their shares of the enthalpies' mean size, were 0.17 eV (5%) for 19 sublimations of halides, 0.10 eV (9%) for 13 gaseous dimers and adducts, 0.31 eV (33%) for 9 gas reactions that each exchange two to four F for Cl (half of it from InF₃ alone) and 0.33 eV (35%) for 4 reactions that form gaseous acetylacetonates. In the first two groups its values mostly lie above the enthalpies. On r²SCAN+rVV10's structures the four shares were 4, 8, 50 and 52% in HSE06-D3(BJ); 11, 10, 39 and 46% in rev-vdW-DF2; 43, 42, 41 and 53% in RPBE; 4, 5, 35 and 24% in ωB97M-V.", "Energies are electronic ones, extrapolated to no smearing, with no zero-point, thermal or entropy terms and no spin–orbit coupling. They hold for this slab and coverage, and the slab's size wasn't varied for this case.", "These are differences between minima. No barrier was calculated, nor any decomposition of the ligands, and each gas is the one written molecule, though some would condense or form larger ones."], "values": [{"quantity": "energy to take up the last ligand", "definition": "[the starting surface] + pyridine → [the surface with 1 py on its Ga atom]", "eV": {"r²SCAN+rVV10": -2.16, "HSE06-D3(BJ)": -2.08, "rev-vdW-DF2": -1.93, "RPBE": -1.05, "ωB97M-V": -2.12}, "agreement": "The 4 methods with dispersion agree on the sign, and span 0.23 eV, or 11% of r²SCAN+rVV10's value. RPBE, without dispersion, has the same sign as r²SCAN+rVV10."}, {"quantity": "energy for the atom to leave with its ligands", "definition": "[the surface with 1 py on its Ga atom] → [the surface without its Ga atom and 3 F] + GaF₃(py)", "eV": {"r²SCAN+rVV10": 5.26, "HSE06-D3(BJ)": 4.65, "rev-vdW-DF2": 4.24, "RPBE": 1.92, "ωB97M-V": 5.23}, "agreement": "The 4 methods with dispersion agree on the sign, and span 1.02 eV, or 19% of r²SCAN+rVV10's value. RPBE, without dispersion, has the same sign as r²SCAN+rVV10."}, {"quantity": "energy for the atom to leave as its plain halide", "definition": "[the starting surface] → [the surface without its Ga atom and 3 F] + GaF₃", "eV": {"r²SCAN+rVV10": 4.97, "HSE06-D3(BJ)": 4.35, "rev-vdW-DF2": 3.98, "RPBE": 2.21, "ωB97M-V": 4.9}, "agreement": "The 4 methods with dispersion agree on the sign, and span 0.99 eV, or 20% of r²SCAN+rVV10's value. RPBE, without dispersion, has the same sign as r²SCAN+rVV10."}, {"quantity": "energy of the whole removal from this site", "definition": "[the starting surface] + pyridine → [the surface without its Ga atom and 3 F] + GaF₃(py)", "eV": {"r²SCAN+rVV10": 3.1, "HSE06-D3(BJ)": 2.58, "rev-vdW-DF2": 2.31, "RPBE": 0.87, "ωB97M-V": 3.11}, "agreement": "The 4 methods with dispersion agree on the sign, and span 0.80 eV, or 26% of r²SCAN+rVV10's value. RPBE, without dispersion, has the same sign as r²SCAN+rVV10."}, {"quantity": "energy of the vacancy's healing", "definition": "[the surface without its Ga atom and 3 F] → [the surface without its Ga atom and 3 F, with its other metal atoms free to change sites]", "eV": {"r²SCAN+rVV10": -1.22, "HSE06-D3(BJ)": -1.05, "rev-vdW-DF2": -0.94, "RPBE": -0.64, "ωB97M-V": -1.12}, "agreement": "The 4 methods with dispersion agree on the sign, and span 0.28 eV, or 23% of r²SCAN+rVV10's value. RPBE, without dispersion, has the same sign as r²SCAN+rVV10."}], "notes": ["The energies of leaving and removal are to the vacancy at the atom's own site. Adding the energy of healing gives them once its neighbours have moved."], "states": {"about": "All of these are r²SCAN+rVV10's, unless a key names another method. An atom's number is its place in the cell, and a bonded neighbour is any atom within about 1.3 times the sum of the covalent radii. A slab's gap and edges are those of the whole thin slab at its k-points, surface states and underside included, so they aren't the material's own. Where a molecule has no bound empty level, its LUMO is a state of its box. The dipole is the whole cell's, and is positive where its positive end is on top. Numbers differ from state to state. Positions are those of the reacting atom, its ligands and their bonded neighbours, or of the atoms around a vacancy, with the vacuum along +z.", "each": [{"state": "the starting surface", "formula": "Ga₄₈O₅₆F₃₂", "bonded_neighbours_Å": {"Ga125": "O102 1.85, O116 1.87, F109 1.93, F131 1.94, F129 1.98"}, "bonds_that_tie_it_to_the_surface_Å": {"Ga125": [1.85, 1.87, 1.93, 1.94, 1.98]}, "bader_charges_e": {"Ga125": 2.11}, "gap_eV": {"r²SCAN+rVV10": 3.34, "HSE06-D3(BJ)": 4.58}, "band_edges_from_the_vacuum_eV": {"r²SCAN+rVV10": {"highest_filled": -8.92, "lowest_empty": -5.59}, "HSE06-D3(BJ)": {"highest_filled": -9.83, "lowest_empty": -5.24}}, "dipole_e_Å": 0.0, "positions_Å": "O102 4.33 -0.01 13.62; F109 5.69 2.14 14.81; O116 2.88 2.11 14.84; Ga125 4.26 0.91 15.23; F129 5.79 0.00 16.08; F131 2.89 0.00 16.27"}, {"state": "the surface with 1 py on its Ga atom", "formula": "Ga₄₈C₅H₅NO₅₆F₃₂", "other_starts_relaxed_by_dft_lie_higher_by_eV": [0.0, 0.0, 0.0], "bonded_neighbours_Å": {"Ga125": "O116 1.89, O102 1.91, F109 1.98, F131 2.02, F129 2.31, N137 2.00"}, "bonds_that_tie_it_to_the_surface_Å": {"Ga125": [1.89, 1.91, 1.98, 2.02, 2.31]}, "ligands'_bonds_to_metal_atoms_Å": ["py: N137–Ga125 2.00"], "rise_from_its_starting_place_Å": 0.19, "bader_charges_e": {"Ga125": 2.05, "N137": -1.35, "sum over the ligands": 0.24}, "gap_eV": {"r²SCAN+rVV10": 3.26, "HSE06-D3(BJ)": 4.03}, "band_edges_from_the_vacuum_eV": {"r²SCAN+rVV10": {"highest_filled": -7.46, "lowest_empty": -4.2}, "HSE06-D3(BJ)": {"highest_filled": -7.89, "lowest_empty": -3.86}}, "dipole_e_Å": 1.01, "positions_Å": "O102 4.33 0.06 13.78; F109 5.74 2.12 14.78; O116 2.80 2.16 14.89; Ga125 4.22 1.03 15.42; F129 6.06 -0.16 16.16; F131 2.75 -0.04 16.29; N137 4.56 1.76 17.25; C138 3.51 2.00 18.05; C139 3.66 2.66 19.26; C140 4.91 3.11 19.63; C141 5.99 2.88 18.79; C142 5.78 2.20 17.61; H143 2.55 1.66 17.70; H144 2.79 2.83 19.88; H145 5.05 3.65 20.56; H146 6.99 3.22 19.03; H147 6.59 1.99 16.93"}, {"state": "pyridine", "formula": "C₅H₅N", "bader_charges_e": {"N1": -1.24}}, {"state": "the surface without its Ga atom and 3 F", "formula": "Ga₄₇O₅₆F₂₉", "other_starts_relaxed_by_dft_lie_higher_by_eV": [0.31], "bonded_neighbours_Å": {"Ga125": "F129 1.74, O103 1.90, O102 1.94, O115 1.96, O113 2.07", "O115": "Ga117 1.78, Ga99 1.89, Ga125 1.96", "O102": "Ga81 1.84, Ga98 1.87, Ga125 1.94", "Ga117": "F131 1.72, F110 1.94, O115 1.78, O90 1.88", "F129": "Ga125 1.74", "F127": "Ga124 1.72", "Ga97": "O112 1.91, O101 1.92, O85 1.93, O105 2.07, O73 2.13, F110 1.94", "Ga124": "F127 1.72, F109 1.87, O114 1.83, O101 1.87"}, "gap_eV": {"r²SCAN+rVV10": 3.19, "HSE06-D3(BJ)": 4.46}, "dipole_e_Å": -0.48, "positions_Å": "Ga97 4.27 13.74 13.60; O102 1.35 11.76 13.66; O115 -0.17 13.72 14.86; Ga117 1.11 14.94 15.05; Ga124 4.48 10.82 15.21; Ga125 -0.06 11.77 14.98; F127 4.19 11.77 16.62; F129 -0.16 11.69 16.72"}, {"state": "GaF₃(py)", "formula": "GaC₅H₅NF₃", "bonded_neighbours_Å": {"Ga1": "F2 1.75, F4 1.75, F3 1.75, N5 2.00"}, "bader_charges_e": {"Ga1": 2.06, "F2": -0.74, "F3": -0.75, "F4": -0.75, "N5": -1.36}, "homo_lumo_gap_eV": {"r²SCAN+rVV10": 4.95, "HSE06-D3(BJ)": 5.75}, "positions_Å": "Ga1 6.99 8.27 9.30; F2 6.56 6.63 9.73; F3 7.03 9.38 10.66; F4 6.33 8.83 7.78; N5 8.94 8.20 8.84; C6 9.32 7.96 7.58; C7 10.66 7.88 7.23; C8 11.62 8.05 8.22; C9 11.21 8.30 9.53; C10 9.86 8.37 9.80; H11 8.52 7.86 6.86; H12 10.93 7.69 6.21; H13 12.67 8.00 7.98; H14 11.93 8.44 10.32; H15 9.47 8.57 10.79"}, {"state": "GaF₃", "formula": "GaF₃", "bonded_neighbours_Å": {"Ga1": "F4 1.72, F2 1.72, F3 1.72"}, "bader_charges_e": {"Ga1": 2.07, "F4": -0.69}}, {"state": "the surface without its Ga atom and 3 F, with its other metal atoms free to change sites", "formula": "Ga₄₇O₅₆F₂₉", "other_starts_relaxed_by_dft_lie_higher_by_eV": [0.27, 0.5], "bonded_neighbours_Å": {"Ga124": "O112 1.88, O114 1.89, O102 1.91, O103 1.95, F127 1.94", "O114": "Ga116 1.81, Ga124 1.89, Ga99 1.94", "O102": "Ga81 1.82, Ga98 1.89, Ga124 1.91", "Ga116": "F130 1.72, F126 1.92, O114 1.81, O90 1.85", "F127": "Ga125 1.87, Ga124 1.94", "Ga97": "O85 1.89, O111 1.89, O101 1.93, O105 2.02, O73 2.20, F126 1.94", "Ga98": "O86 1.87, O112 1.88, O102 1.89, O107 1.96, O74 1.98", "Ga125": "F128 1.86, F127 1.87, F110 1.90, F109 1.90, O103 2.02, O104 2.03"}, "gap_eV": {"r²SCAN+rVV10": 3.37, "HSE06-D3(BJ)": 4.61}, "dipole_e_Å": -0.31}]}, "run_times": ["r²SCAN+rVV10 relaxation in our DFT code, with the learned potential PET-MAD choosing the steps, 11 runs (132 to 147 atoms): 33 to 400 s each on 16 vCPUs (AMD EPYC, Intel Xeon).", "r²SCAN+rVV10 single point in our DFT code, with a search for lower electronic states, 11 runs (132 to 147 atoms): 56 to 426 s each on 16 vCPUs (AMD EPYC, Intel Xeon).", "search for low forms with the learned potential PET-MAD and D3(BJ), 3 runs (132 to 147 atoms): 2,482 to 3,575 s each on 16 vCPUs (AMD EPYC, Intel Xeon).", "search for low forms with the learned potential PET-MAD and D3(BJ), 3 runs (132 to 136 atoms): 1,759 to 1,982 s each on 32 vCPUs (AMD EPYC, Intel Xeon).", "rev-vdW-DF2 single point in our DFT code, with a search for lower electronic states, 4 runs (132 to 147 atoms): 44 to 87 s each on 16 vCPUs (AMD EPYC).", "RPBE single point in our DFT code, with a search for lower electronic states, 4 runs (132 to 147 atoms): 32 to 71 s each on 16 vCPUs (AMD EPYC).", "HSE06-D3(BJ) single point in our DFT code, with a search for lower electronic states, 3 runs (132 to 136 atoms): 14 to 20 s each on one H200.", "ωB97M-V single point in our DFT code, with a search for lower electronic states, 3 runs (132 to 136 atoms): 28 to 46 s each on one H200.", "HSE06-D3(BJ) single point in our DFT code, with a search for lower electronic states (147 atoms): 651 s on 16 vCPUs (Intel Xeon).", "ωB97M-V single point in our DFT code, with a search for lower electronic states (147 atoms): 2,750 s on 16 vCPUs (Intel Xeon).", "search for a molecule's low forms with the learned potential OrbMol-v2, 3 runs (4 to 15 atoms): 16 to 45 s each on 8 vCPUs (AMD EPYC, Intel Xeon).", "r²SCAN+rVV10 relaxation of a molecule in our DFT code, with the learned potential OrbMol-v2 choosing the steps, 3 runs (4 to 15 atoms): 16 to 208 s each on 16 vCPUs (AMD EPYC, Intel Xeon).", "r²SCAN+rVV10 single point of a molecule in our DFT code, with a search for lower electronic states, 2 runs (4 to 11 atoms): 29 to 74 s each on 8 vCPUs (AMD EPYC).", "rev-vdW-DF2 single point of a molecule in our DFT code, with a search for lower electronic states, 2 runs (4 to 11 atoms): 20 to 30 s each on 8 vCPUs (AMD EPYC).", "RPBE single point of a molecule in our DFT code, with a search for lower electronic states, 2 runs (4 to 11 atoms): 10 to 16 s each on 8 vCPUs (AMD EPYC).", "HSE06-D3(BJ) single point of a molecule in our DFT code, with a search for lower electronic states, 2 runs (4 to 11 atoms): 23 to 37 s each on 8 vCPUs (AMD EPYC).", "ωB97M-V single point of a molecule in our DFT code, with a search for lower electronic states, 2 runs (4 to 11 atoms): 61 to 92 s each on 8 vCPUs (AMD EPYC).", "r²SCAN+rVV10 single point of a molecule in our DFT code, with a search for lower electronic states (15 atoms): 56 s on 16 vCPUs (AMD EPYC).", "rev-vdW-DF2 single point of a molecule in our DFT code, with a search for lower electronic states (15 atoms): 43 s on 16 vCPUs (Intel Xeon).", "RPBE single point of a molecule in our DFT code, with a search for lower electronic states (15 atoms): 36 s on 16 vCPUs (AMD EPYC).", "HSE06-D3(BJ) single point of a molecule in our DFT code, with a search for lower electronic states (15 atoms): 110 s on 16 vCPUs (Intel Xeon).", "ωB97M-V single point of a molecule in our DFT code, with a search for lower electronic states (15 atoms): 135 s on 16 vCPUs (AMD EPYC)."]}